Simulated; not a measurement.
{"formula": "Ba6Ge2N", "space_group": "P2_1/c", "property": "band gap", "method": {"name": "HSE06, without phonons or spin–orbit coupling", "program": "dft", "known_error": "We have no test on such magnets, and in our tests on 44 magnetic insulators of 3d metals HSE06 missed the measured gap by 0.7 eV on average."}, "notes": ["Whether the gap is direct is judged in the zone of the magnetic cell, which is twice as large as the crystal's primitive cell and folds its bands.", "The remaining notes are on the crystal's structure and ground state.", "r²SCAN can choose the wrong magnetic order, or give one to a crystal that really has none."], "structure": {"cell": {"a": 7.669, "b": 8.044, "c": 13.432, "beta": 124.77}, "sites": [["Ba", "4e", 0.1335, 0.2107, 0.451], ["Ba", "4e", 0.2355, 0.6828, 0.4485], ["Ba", "4e", 0.3304, 0.0269, 0.2363], ["Ge", "4e", 0.2282, 0.0635, 0.748], ["N", "2a", 0, 0, 0]], "relaxed_in": "r²SCAN", "starting_structure": "a calculated one from the Alexandria database"}, "values": {"band_gap_eV": 0.85, "gap_type": "indirect", "least_direct_gap_eV": 0.91}, "ground_state": {"method": "r²SCAN", "program": "dft", "energy_above_hull_meV_per_atom": 0, "band_gap_eV": 0.69, "magnetic_order": "antiferromagnetic"}, "notes_on_the_results": {"notes": ["The remaining notes are on the crystal's structure and ground state.", "Each spin is spread over several atoms or lies between them. The spin density's absolute value adds up to 0.97 μB per formula unit, and the moments within atomic spheres, without their signs, to 0.15. The state that counts as parallel spins has a net moment of 1.00 μB per formula unit."]}, "run_times": {"this_property": ["HSE06 single point with band energies (36 atoms, 4 k-points, bands at 9 k-points, spin-polarised): 6.5 min on 32 vCPUs (Intel Xeon)."]}}